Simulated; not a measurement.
{"formula": "SrDy2O4", "space_group": "Pnma", "property": "electronic permittivity and Born charges", "method": {"name": "HSE06 perturbation theory, with the ions held, on the structure from r²SCAN", "program": "our DFT code", "known_error": "In our tests of HSE06 on 19 crystals without moments, the electronic permittivity was typically 2% from the measured one, and at worst 35% too low, but no tested crystal had 4f in the core."}, "notes": ["The indices and the reflectance, at normal incidence, hold well below the gap and above the vibrations, and the polarisability is by Clausius and Mossotti's relation. A single permittivity is a mean over directions, and the single index and the reflectance follow from the mean electronic permittivity. The principal indices are listed lowest first, and the birefringence is their spread.", "Tensors have x along a and y in the plane of a and b, and a Born tensor is that of the atom at its site's listed position, with a row for each direction of the field. An element's sites are numbered in the structure's order.", "The structure's stability wasn't tested in HSE06.", "The remaining notes are on the crystal's structure and ground state.", "Dy is calculated as trivalent, with its 4f electrons held in the core, so their moment and levels are left out. Its PAW file is pslibrary's, regenerated with an added f projector that was set by agreement with VASP.", "The gap in r²SCAN is usually too narrow, but the 4f levels that are left out, above all Pr's and Tb's, can really lie inside a wide gap, and make the real one narrower still."], "caution": "Some of these results are doubtful; see the notes after them.", "values": {"electronic_permittivity": 3.72, "refractive_index": 1.93, "principal_refractive_indices": [1.906, 1.929, 1.953], "birefringence": 0.047, "reflectance_below_the_gap": 0.101, "electronic_polarisability_Å3_per_formula_unit": 11.6, "electronic_permittivity_tensor": [[3.63, 0, 0], [0, 3.81, 0], [0, 0, 3.72]], "born_charges_e": [{"site": "Sr", "mean": 2.48, "tensor": [[2.61, 0, 0.06], [0, 2.38, 0], [0.04, 0, 2.45]]}, {"site": "Dy1", "mean": 3.72, "tensor": [[3.49, 0, -0.22], [0, 4.14, 0], [-0.12, 0, 3.54]]}, {"site": "Dy2", "mean": 3.78, "tensor": [[3.43, 0, -0.17], [0, 3.93, 0], [-0.08, 0, 3.97]]}, {"site": "O1", "mean": -2.48, "tensor": [[-2.34, 0, 0], [0, -2.65, 0], [0.11, 0, -2.45]]}, {"site": "O2", "mean": -2.51, "tensor": [[-2.86, 0, -0.05], [0, -2.63, 0], [-0.05, 0, -2.04]]}, {"site": "O3", "mean": -2.47, "tensor": [[-2.35, 0, 0.01], [0, -2.59, 0], [-0.03, 0, -2.48]]}, {"site": "O4", "mean": -2.52, "tensor": [[-1.98, 0, 0.41], [0, -2.59, 0], [0.55, 0, -3.0]]}]}, "structure": {"cell": {"a": 10.054, "b": 3.409, "c": 11.91}, "sites": [["Sr", "4c", 0.2479, 0.25, 0.1496], ["Dy", "4c", 0.0765, 0.25, 0.8892], ["Dy", "4c", 0.0782, 0.25, 0.3883], ["O", "4c", 0.0739, 0.25, 0.5778], ["O", "4c", 0.2879, 0.25, 0.8247], ["O", "4c", 0.3738, 0.25, 0.5195], ["O", "4c", 0.4861, 0.25, 0.2836]], "relaxed_in": "r²SCAN", "starting_structure": "a calculated one from the Materials Project"}, "ground_state": {"method": "r²SCAN", "program": "our DFT code", "energy_above_hull_meV_per_atom": 0, "magnetic_order_without_4f_moments": "none"}, "notes_on_the_results": {"notes": ["The field's k-mesh was a little too coarse. So HSE06's response is corrected by two thirds of the change that r²SCAN shows from that mesh to a converged one, since HSE06's electronic permittivity changed by about that share in our tests. Uncorrected, the mean electronic permittivity is 3.68."]}, "run_times": {"this_property": ["Our DFT code, HSE06 single point (28 atoms, 6 k-points): 56 s on 16 vCPUs (Intel Xeon).", "Our DFT code, HSE06 DFPT permittivity and Born charges with their ground state (28 atoms, 6 k-points): 10 min on 16 vCPUs (AMD EPYC).", "Our DFT code, r²SCAN DFPT permittivity and Born charges with their ground state, 2 runs (28 atoms): 70 s (6 k-points) and 6.8 min (24 k-points, 160-point k-mesh for the field's response in a reduced basis) on 16 vCPUs.", "Together these used 5.1 vCPU-hours."]}}